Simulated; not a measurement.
{"material": "amorphous Y₀.₆B₀.₄O₁.₅ on Si", "family": "amorphous insulators on silicon, germanium and other cubic channels", "design": {"channel": "Si", "host": "Y", "guest": "B", "share": 0.4, "nitrogen": 0}, "what": "one cell of amorphous Y₀.₆B₀.₄O₁.₅", "formula": "Y26B18O66", "method": "Quenched from the melt with the learned potential PET-MAD, which also gave the vibrations, and relaxed with its cell in r²SCAN (our DFT code). The gap with vibrations is from one snapshot, so its difference from the gap at rest is noisy. A gap is at Γ. It passes over one filled level for every 20 anions, and up to as many empty ones that are spread over fewer than ten atoms. The optical permittivity is from r²SCAN in VASP.", "check_against_measurements": {"summary": "This method failed its check, against internal photoemission from one group on 12 channels and photoemission from seven groups on silicon. Between channels, a change in the insulator's conduction edge over the channel's valence edge was 0.68 eV off (root mean square), where 0.5 was allowed and predicting no change gives 0.70. A change of insulator was 0.69 eV off for electrons, against 0.64, and 0.87 for holes, against 0.92. Without silica, both were about twice as far off as predicting no change. Against internal photoemission, the conduction edges of insulators other than silica lay 0.5 eV too low on silicon, on average, and 0.5 eV too high on germanium. Barriers for holes were 0.7 eV too high on average, and Al₂O₃'s and HfO₂'s on silicon 0.9 to 2.3 eV too high. Nine of the alloy channels weren't compared, SiGe among them. The channel's gap, which the barrier for electrons subtracts, is unchecked, as are the density, the permittivity and the bonds.", "properties": {}}, "caveats": ["By our own rule, a cell is partly crystallised if its cations' strongest Bragg peak is over half a perfect crystal's. Glassy ones have 0.15 to 0.4 of it, and some lie between.", "The hybrid's gaps of these glasses can miss those of real films by about 2 eV either way. Silica's is 9.9 eV against a measured 8.9 (Afanas'ev and Stesmans, 2000)."], "quench_ps": 14.7, "partly_crystallised": false, "density_g_cm3": 4.239, "optical_permittivity_zz": 3.276, "gap_ev": {"r2scan": 4.799, "hse06": 5.862, "dielectric_dependent_pbe0": 7.137, "dielectric_dependent_pbe0_with_vibrations": 6.734}, "cations": {"B": {"anions_around": 3.0, "median_bond_angstrom": 1.374}, "Y": {"anions_around": 7.308, "median_bond_angstrom": 2.356}}, "largest_force_left_ev_angstrom": 0.025, "structure_from_learned_potential": {"lattice_angstrom": [[11.248, 0.0, 0.0], [0.0, 11.248, 0.0], [0.0, 0.0, 11.248]], "sites_fractional": [["B", 0.4699, 0.0092, 0.8302], ["O", 0.3285, 0.3296, 0.3325], ["O", 0.9909, 0.5961, 0.6486], ["Y", 0.85, 0.46, 0.0181], ["O", 0.6331, 0.6645, 0.4937], ["Y", 0.5937, 0.1856, 0.7329], ["O", 0.6898, 0.7991, 0.9282], ["O", 0.2084, 0.9652, 0.6016], ["Y", 0.743, 0.9146, 0.7911], ["O", 0.6963, 0.333, 0.6894], ["O", 0.3526, 0.0645, 0.3821], ["O", 0.059, 0.4379, 0.9805], ["O", 0.409, 0.5656, 0.5052], ["Y", 0.4773, 0.709, 0.3618], ["O", 0.1008, 0.0899, 0.017], ["Y", 0.5872, 0.4776, 0.5953], ["Y", 0.5854, 0.1601, 0.0526], ["Y", 0.2595, 0.4901, 0.422], ["Y", 0.2193, 0.1844, 0.2499], ["O", 0.2478, 0.5421, 0.8241], ["Y", 0.4088, 0.4139, 0.8496], ["O", 0.2636, 0.2884, 0.7629], ["O", 0.3281, 0.607, 0.265], ["Y", 0.8462, 0.3163, 0.5779], ["O", 0.1497, 0.7342, 0.6213], ["B", 0.632, 0.5847, 0.1925], ["O", 0.9873, 0.0092, 0.5415], ["B", 0.9765, 0.2723, 0.1871], ["O", 0.0754, 0.7333, 0.9271], ["Y", 0.2923, 0.1254, 0.9324], ["O", 0.8056, 0.0587, 0.6398], ["O", 0.0253, 0.8942, 0.2872], ["Y", 0.7561, 0.8212, 0.1082], ["Y", 0.4043, 0.9764, 0.5855], ["Y", 0.1259, 0.8817, 0.7708], ["O", 0.7009, 0.8348, 0.5949], ["B", 0.9109, 0.9926, 0.6328], ["B", 0.3255, 0.8358, 0.8975], ["O", 0.4628, 0.0171, 0.9497], ["O", 0.1038, 0.0832, 0.8092], ["O", 0.9275, 0.1534, 0.9043], ["O", 0.5032, 0.2519, 0.9011], ["B", 0.219, 0.669, 0.2652], ["O", 0.5718, 0.8862, 0.3334], ["O", 0.8979, 0.6589, 0.0331], ["Y", 0.073, 0.444, 0.7735], ["B", 0.3397, 0.2756, 0.6643], ["O", 0.5615, 0.0944, 0.5487], ["O", 0.9322, 0.7845, 0.4387], ["O", 0.3257, 0.8245, 0.7744], ["B", 0.9685, 0.1849, 0.3686], ["B", 0.9675, 0.745, 0.9872], ["O", 0.4499, 0.3309, 0.6671], ["B", 0.6066, 0.7664, 0.5591], ["O", 0.2501, 0.987, 0.2215], ["O", 0.6047, 0.692, 0.1427], ["B", 0.7716, 0.5201, 0.8015], ["O", 0.3168, 0.8567, 0.381], ["O", 0.3093, 0.2139, 0.5656], ["O", 0.9354, 0.8638, 0.0159], ["O", 0.0158, 0.3008, 0.6627], ["Y", 0.3416, 0.6501, 0.6738], ["Y", 0.1224, 0.851, 0.4589], ["O", 0.6222, 0.0874, 0.3114], ["O", 0.3809, 0.7535, 0.9648], ["O", 0.7237, 0.0932, 0.8888], ["Y", 0.8329, 0.6486, 0.5408], ["O", 0.699, 0.5212, 0.9012], ["Y", 0.7221, 0.0054, 0.46], ["B", 0.1022, 0.6211, 0.6159], ["O", 0.4874, 0.7939, 0.5682], ["O", 0.9795, 0.163, 0.2439], ["O", 0.7692, 0.2592, 0.0046], ["O", 0.386, 0.0724, 0.7621], ["O", 0.0772, 0.2072, 0.4189], ["Y", 0.1116, 0.9037, 0.1068], ["O", 0.2172, 0.457, 0.1192], ["B", 0.809, 0.1708, 0.9339], ["B", 0.313, 0.965, 0.3241], ["O", 0.1563, 0.6584, 0.3695], ["B", 0.9208, 0.8548, 0.3376], ["O", 0.7314, 0.5232, 0.1636], ["B", 0.1213, 0.4014, 0.0765], ["O", 0.6254, 0.9701, 0.1384], ["O", 0.3376, 0.2227, 0.0976], ["O", 0.568, 0.2927, 0.203], ["O", 0.8177, 0.4726, 0.4643], ["Y", 0.1266, 0.1517, 0.6097], ["O", 0.43, 0.5187, 0.0113], ["O", 0.8121, 0.8884, 0.2983], ["Y", 0.4165, 0.4103, 0.1714], ["O", 0.1798, 0.5274, 0.5978], ["O", 0.8808, 0.4661, 0.8184], ["O", 0.8573, 0.1951, 0.4167], ["O", 0.2425, 0.9163, 0.9414], ["Y", 0.7225, 0.3828, 0.3043], ["O", 0.4912, 0.5683, 0.7594], ["O", 0.1822, 0.7262, 0.1651], ["B", 0.0398, 0.108, 0.9128], ["O", 0.5595, 0.5361, 0.2785], ["O", 0.0872, 0.2987, 0.138], ["B", 0.6021, 0.9777, 0.2576], ["O", 0.5574, 0.9642, 0.7603], ["O", 0.74, 0.5768, 0.6985], ["O", 0.6123, 0.3428, 0.4568], ["Y", 0.4902, 0.2124, 0.4008], ["O", 0.8917, 0.3536, 0.1922], ["Y", 0.2391, 0.6171, 0.0041], ["Y", 0.5587, 0.6578, 0.9364], ["O", 0.9312, 0.9054, 0.7182]]}, "structure_after_r2scan": {"lattice_angstrom": [[11.199, 0.319, 0.082], [0.319, 11.216, -0.13], [0.082, -0.13, 11.121]], "sites_fractional": [["B", 0.4628, 0.0139, 0.8306], ["O", 0.332, 0.3321, 0.3362], ["O", 0.981, 0.6194, 0.6295], ["Y", 0.8486, 0.4551, 0.9918], ["O", 0.632, 0.6627, 0.4929], ["Y", 0.6066, 0.1839, 0.7407], ["O", 0.6758, 0.7766, 0.938], ["O", 0.2249, 0.9736, 0.5979], ["Y", 0.7295, 0.8991, 0.8136], ["O", 0.695, 0.328, 0.6853], ["O", 0.3801, 0.0552, 0.3642], ["O", 0.0529, 0.4146, 0.9574], ["O", 0.4046, 0.5776, 0.4915], ["Y", 0.4898, 0.7189, 0.3646], ["O", 0.0861, 0.113, 0.0436], ["Y", 0.5773, 0.4777, 0.5901], ["Y", 0.5779, 0.1386, 0.0641], ["Y", 0.2546, 0.5014, 0.4139], ["Y", 0.2278, 0.1797, 0.2746], ["O", 0.2401, 0.5554, 0.8198], ["Y", 0.3911, 0.4107, 0.8442], ["O", 0.253, 0.3109, 0.7255], ["O", 0.2592, 0.5602, 0.2199], ["Y", 0.843, 0.3465, 0.5626], ["O", 0.136, 0.761, 0.6161], ["B", 0.5996, 0.5892, 0.1821], ["O", 0.0048, 0.0176, 0.6264], ["B", 0.0038, 0.3299, 0.2107], ["O", 0.0806, 0.7505, 0.9262], ["Y", 0.2923, 0.1337, 0.9543], ["O", 0.7938, 0.0523, 0.6721], ["O", 0.9859, 0.9033, 0.2814], ["Y", 0.7567, 0.7707, 0.1151], ["Y", 0.4155, 0.9886, 0.5838], ["Y", 0.1234, 0.9035, 0.7693], ["O", 0.7033, 0.8191, 0.6142], ["B", 0.9056, 0.9998, 0.693], ["B", 0.3142, 0.8419, 0.9104], ["O", 0.4621, 0.0108, 0.952], ["O", 0.1137, 0.1166, 0.8329], ["O", 0.9183, 0.1577, 0.9112], ["O", 0.4893, 0.2508, 0.9147], ["B", 0.1834, 0.663, 0.2521], ["O", 0.6208, 0.8816, 0.3563], ["O", 0.9096, 0.6451, 0.0042], ["Y", 0.0803, 0.454, 0.746], ["B", 0.3441, 0.2795, 0.6419], ["O", 0.5744, 0.101, 0.5536], ["O", 0.9089, 0.8466, 0.4644], ["O", 0.3188, 0.8288, 0.7864], ["B", 0.9895, 0.1764, 0.3959], ["B", 0.9696, 0.7449, 0.9816], ["O", 0.4528, 0.329, 0.6568], ["B", 0.6081, 0.7628, 0.5701], ["O", 0.2238, 0.9768, 0.2519], ["O", 0.5632, 0.7052, 0.1645], ["B", 0.7764, 0.5058, 0.7683], ["O", 0.3361, 0.8515, 0.3833], ["O", 0.3256, 0.2014, 0.5503], ["O", 0.9189, 0.8529, 0.0315], ["O", 0.0309, 0.3229, 0.6079], ["Y", 0.3328, 0.6647, 0.6699], ["Y", 0.1112, 0.896, 0.456], ["O", 0.6543, 0.0825, 0.3195], ["O", 0.3666, 0.7544, 0.9773], ["O", 0.7189, 0.0889, 0.9094], ["Y", 0.8335, 0.6554, 0.4992], ["O", 0.7031, 0.5239, 0.8674], ["Y", 0.7412, 0.0051, 0.485], ["B", 0.0927, 0.6492, 0.6066], ["O", 0.4886, 0.7968, 0.5794], ["O", 0.0279, 0.2627, 0.312], ["O", 0.754, 0.2684, 0.0112], ["O", 0.3739, 0.0798, 0.7707], ["O", 0.0895, 0.1084, 0.4271], ["Y", 0.0904, 0.9146, 0.1093], ["O", 0.2545, 0.3551, 0.9961], ["B", 0.7993, 0.1729, 0.9471], ["B", 0.3201, 0.9579, 0.3269], ["O", 0.1481, 0.6788, 0.369], ["B", 0.9138, 0.8276, 0.3384], ["O", 0.7032, 0.5433, 0.1259], ["B", 0.1372, 0.3702, 0.0308], ["O", 0.6504, 0.9514, 0.151], ["O", 0.3622, 0.1814, 0.131], ["O", 0.5684, 0.2837, 0.2062], ["O", 0.8319, 0.4772, 0.4197], ["Y", 0.1399, 0.1605, 0.6289], ["O", 0.4255, 0.5166, 0.0112], ["O", 0.85, 0.738, 0.2937], ["Y", 0.4067, 0.3829, 0.1542], ["O", 0.178, 0.5536, 0.5909], ["O", 0.8864, 0.4474, 0.7886], ["O", 0.8759, 0.1747, 0.4358], ["O", 0.2349, 0.9319, 0.9553], ["Y", 0.7173, 0.3943, 0.2793], ["O", 0.4811, 0.5685, 0.7544], ["O", 0.154, 0.7344, 0.1595], ["B", 0.0363, 0.1308, 0.9323], ["O", 0.543, 0.5261, 0.2676], ["O", 0.1147, 0.342, 0.152], ["B", 0.6366, 0.9694, 0.272], ["O", 0.5535, 0.9711, 0.7562], ["O", 0.7515, 0.5464, 0.6552], ["O", 0.632, 0.3464, 0.4466], ["Y", 0.5076, 0.213, 0.3983], ["O", 0.8997, 0.3751, 0.1764], ["Y", 0.2367, 0.6193, 0.0076], ["Y", 0.5465, 0.645, 0.9316], ["O", 0.9207, 0.915, 0.78]]}, "run_times": ["r²SCAN and HSE06 on the channel's crystal in our DFT code (8 atoms): 26 s on 16 vCPUs (Intel Xeon).", "melt, quench and vibrations of the glass with PET-MAD, 6 runs (110 atoms): 1,364 to 1,529 s each on 4 vCPUs (Intel Xeon).", "r²SCAN relaxation of the glass in our DFT code, 6 runs (110 atoms): 277 to 984 s each on 16 vCPUs (AMD EPYC, Intel Xeon).", "levels of the glass in our DFT code, once with HSE06 and twice with dielectric-dependent PBE0, 6 runs (110 atoms): 266 to 336 s each on 16 vCPUs (AMD EPYC).", "melt and quench of the insulator on the channel with PET-MAD, 10 runs (224 atoms): 528 to 1,653 s each on 16 vCPUs (AMD EPYC, Intel Xeon).", "r²SCAN relaxation of the stack in our DFT code, 10 runs (224 atoms): 111 to 186 s each on 16 vCPUs (AMD EPYC, Intel Xeon)."]}